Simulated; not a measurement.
{"formula": "NaAg2YBr6", "space_group": "R3", "property": "refractive index and optical absorption", "method": {"name": "r²SCAN+rVV10 by independent particles, moved to HSE06's gap, without excitons, local fields, phonons or spin–orbit coupling", "program": "dft", "known_error": "In our tests on 54 crystals with direct gaps over 1.2 eV, it missed the refractive index measured below the gap by 3% on average, while Abbe numbers were about a quarter too high, and absorption near the edge was often only half the measured."}, "notes": ["The onsets share the error of HSE06's gap. In our tests on 80 compounds of Cu or Ag, HSE06 missed the measured gap by 0.35 eV on average, and was usually too narrow.", "The remaining notes are on the crystal's structure and ground state.", "r²SCAN+rVV10 puts Cu's and Ag's filled d levels too high, so such a compound's gap is typically 1 to 2 eV too narrow, and can close."], "values": {"refractive_index_at_long_wavelengths": 1.94, "electronic_permittivity": 3.76, "refractive_index_at_589_nm": 1.99, "refractive_index_at_589_nm_by_polarisation": {"across c": 1.99, "along c": 2.0}, "birefringence_at_long_wavelengths": 0.003, "birefringence_at_589_nm": 0.004, "abbe_number": 24, "onset_of_direct_absorption_at_1_per_μm_eV": 4.29, "onset_above_band_gap_eV": 0.66, "onset_of_direct_absorption_at_10_per_μm_eV": 4.48, "direct_absorption_at_589_nm_per_μm": 0, "efficiency_of_an_ideal_solar_cell_0.5_μm_thick_by_direct_absorption_percent": 0.0}, "structure": {"cell": {"a": 7.094, "c": 19.67}, "sites": [["Na", "3a", 0, 0, 0], ["Ag", "3a", 0, 0, 0.1856], ["Ag", "3a", 0, 0, 0.6908], ["Y", "3a", 0, 0, 0.5048], ["Br", "9b", 0.0025, 0.346, 0.7604], ["Br", "9b", 0.0239, 0.673, 0.2588]], "relaxed_in": "r²SCAN+rVV10", "starting_structure": "a calculated one from the Alexandria database"}, "ground_state": {"method": "r²SCAN+rVV10", "program": "dft", "energy_above_hull_meV_per_atom": 18, "magnetic_order": "none"}, "notes_on_the_results": {"notes": ["Every transition is moved up by 0.81 eV, which makes the least direct gap 3.64 eV, as in HSE06. That is also its band gap, to within 0.02 eV.", "The transition across r²SCAN+rVV10's least direct gap, at Γ, is weak: its Kane energy 2|p|²/m is 0.01 eV, as a mean over polarisations (0.02 across c and 0.00 along c). That is summed over the 2 transitions within about 0.03 eV of the lowest. The first transition at that point whose mean Kane energy is 1 eV or more lies 1.27 eV higher.", "Direct absorption that is under 1 per μm, but can still matter in a thick piece, begins at the least direct gap of 3.64 eV.", "The polarisations' onsets lie close together: their spread, from where one reaches 1 per μm to where all do, is 0.04 eV.", "Up to 11 eV, the mean ε₂, smoothed by 0.1 eV, has peaks of 3.8 at 6.3 eV and 4.9 at 7.9 eV."]}, "run_times": {"this_property": ["HSE06 single point with band energies (10 atoms, 50 k-points, bands at 2 k-points): 19 s on 16 vCPUs (AMD EPYC).", "r²SCAN+rVV10 single point with independent-particle optics (10 atoms, 4×4×4 k-mesh, 106 bands, k·p interpolation between the k-points): 69 s on 4 vCPUs (Intel Xeon).", "r²SCAN+rVV10 single point with independent-particle optics (10 atoms, 4×4×4 k-mesh, 1 k-point for the optics, 27 empty bands): 60 s on 4 vCPUs (Intel Xeon).", "Together these used 14 vCPU-minutes."]}}